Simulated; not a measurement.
{"property": "capture of carriers at a defect's level", "host": "α-quartz SiO₂", "formula": "SiO2", "space_group": "P3_221", "defect": "C on a site of O next to Ge on a site of Si", "symbol": "C_O–Ge_Si", "level": "(+2/+1)", "series": ["Capture at the levels of C_O–Ge_Si in α-quartz SiO₂", "Capture at the (+2/+1) level of C_O in α-quartz SiO₂, alone and with a neighbouring defect", "Capture at the (+2/+1) level of Ge_Si in α-quartz SiO₂, alone and with a neighbouring defect"], "method": "Every value is calculated by DFT, and not measured, in our plane-wave PAW DFT code. Each is under its method's name: the screened hybrid HSE06; DD-r²SCAN, which is r²SCAN with a share of 1/ε∞ = 0.417 of unscreened exact exchange; the middle-range hybrid HISS; or plain r²SCAN, whose gap is too narrow. The cell has 144 sites, on r²SCAN's lattice, with one mean-value k-point and smooth cutoffs centred on 510 eV (HSE06 and HISS) and 540 eV (DD-r²SCAN and r²SCAN). Each charge's start came from a search of many sites, shapes and spins in r²SCAN and HSE06, on an earlier build. HSE06 relaxed those starts. To find two states that a downhill path joins, one charge's structure is then given the other charge and relaxed. Each method relaxed both states at those spins, and followed each along the line through the minima, with closed shells kept unpolarised. Lower electronic states were searched for at both minima's structures, and not at the other points. The points take a looser SCF tolerance than the default, which moved a test's energy by under 0.2 meV. Where the carrier leaves its orbital on the defect, the difference of the two curves is extended as a straight line. Levels have Kumagai and Oba's correction (Phys. Rev. B 89, 195205), and count from that method's own band edges. The ions beyond the cell are added, as a second vibration that a point charge displaces, to the relaxation energies, Huang–Rhys factors, light, barriers and cross-sections. Cross-sections follow Alkauskas, Yan and Van de Walle (Phys. Rev. B 90, 075202), on each method's anharmonic curves. All take HSE06's electron–phonon coupling with the bands within 26 meV of the edge, uncorrected for the cell's charge, and a point charge's Sommerfeld factor at HSE06's harmonic mean mass. That analysis is by our own code. There is no spin–orbit coupling, dispersion term, vibrational entropy or narrowing of the gap by vibrations.", "lab_check": {"result": "This kind missed most of the marks that were set before it was compared with measurements. Only its levels passed. The figures are HSE06's, mostly for Si, Ge and GaN, and no gate oxide or silicon nitride was checked.", "levels": "Passed in HSE06 and DD-r²SCAN, and missed in the other two. 55 of 57 were found, and missed by 0.13 eV on average (10% of the gap), and by up to 0.67. DD-r²SCAN's missed by 0.13, HISS's by 0.18 and r²SCAN's by 0.28. Differences within a host missed by 0.14 eV, which is 90% of their mean size, though those over 0.2 eV had the right sign in 93% of pairs. The only three in oxides (Ga₂O₃ and ZnO) were all about 0.4 eV too shallow (34 to 71% of their depth). HSE06's gaps of GaN and AlN are 8% too narrow, and the other hybrids' 5 to 16% too wide. Oxides' gaps may be further off.", "relaxation_energies": "Missed. 20 were too large by 0.17 eV on average (53% of the measured mean), as an offset and not a factor, and the other hybrids' were larger still. In GaN about 0.07 eV of that comes from how the measured ones are defined. Changes within a host were good to 28%, and those over 0.1 eV had the right sign in 96% of pairs. Ten phonon energies were 37% too low, largely as they leave out the ions beyond the cell.", "light": "Missed. All 16 energies were too low, by 0.45 eV on average (17%; DD-r²SCAN's missed by 12% and HISS's by 11%) and by up to 1.3 in ZnO, though changes over 0.2 eV within a host all had the right sign. Ten widths in GaN were within 11% on average, but their order was unreliable.", "cross_sections": "Missed badly. 30 of 44 got a value. The 16 that release under three times their relaxation energy were off by a median factor of 10, and by up to 10⁵. The other 14 were off by a median factor of about 6,000, and by up to 10¹⁰ or more, nearly all too low, as were all 7 at attractive centres.", "barriers": "Missed. The cross-sections' own had a value for only 11, which missed by 0.02 eV on average, or as much as their size. Of the 16 classical barriers on the curves, 8 were under 0.1 eV, and the rest were 0.12 to 2.3 eV. So a high barrier or a small cross-section here doesn't show that the real capture is slow."}, "known_error": "A random sample, of 69 levels of 25 defects, was repeated in HSE06 in a cell about twice as large, at one k-point. In gaps over 2 eV the levels moved by 0.3% of the gap on average, the relaxation energies by 1.5% of their mean and the barriers by 5% of theirs. In narrower gaps those were 1.3%, 7% and 27%, the last mostly in a few cases. Cross-sections typically moved under twofold, but at worst by over 10⁵ (in Ge). By the later, fuller set of those repeats, about one in nine distances between the minima, and one in seven Huang–Rhys factors, moved by 10% or more. Searching 26 crossings in all coordinates changed their barriers by about 20% of their mean, and lowered 5 by over 0.1 eV. In a small cell, VASP's HSE06 repeated 172 sums of the two relaxation energies to 0.3% of their mean in the wider gaps, and to 0.5% in the narrower. In one more it ended in another electronic state, and was 55% higher. A barrier that rests on an extended curve is rough. Searching 61 defects again, with three times the random moves, found a lower state at 7 of their 183 stable charges (4%).", "definitions": "Q is the mass-weighted distance along the straight line from the higher charge's minimum (x = 0) to the lower's (x = 1). A charge's relaxation energy is its energy at the other's structure above its own minimum. Its phonon energy is from the cell's curvature along Q about that minimum, and its Huang–Rhys factor counts the phonons in its relaxation. A barrier on the curves is the least classical energy at which the two states meet, with the carrier at its band's edge. Tunnelling or a crossing off the line can make a real activation energy far lower, and a repulsive centre's field adds to it. Marcus's is (released − λ)²/4λ, for the mean relaxation energy λ, where the two are within twofold. A capture is inverted if it releases more than the final charge's relaxation energy. Light's energies are vertical ones, between the level and that band's edge. They're given where they lie in the gap and both charges keep the carrier on the defect, and don't show that it glows. A width is at half height, for a Gaussian. It takes one vibration along the line for all those in the cell, and so is narrower than they would give wherever soft and stiff ones both take part. A cross-section is for direct capture by many phonons alone, into one final structure, and is the coefficient over √(3kT/m), with the density-of-states mass. It leaves out capture through excited or hydrogen-like states, other vibrations, Auger capture and light, so a real one can be far larger. The carrier is taken to be in its band, though many oxides trap holes by themselves. A host's atom between the sites, with an empty site beside it, has sometimes just swung aside by about 1 Å, with its bonds whole. A small v is a vacancy.", "notes_with_values_in_HSE06_unless_they_name_another_method": ["Some of these results are doubtful; see the notes after them."], "band_gap_eV": {"HSE06": 7.82, "DD-r²SCAN": 10.58, "HISS": 8.97, "r²SCAN": 6.61}, "level_above_valence_band_eV": {"HSE06": 2.74, "DD-r²SCAN": 4.24, "HISS": 3.38, "r²SCAN": 1.81}, "distance_between_the_minima_u½Å": {"HSE06": 6.75, "DD-r²SCAN": 7.46, "HISS": 7.29, "r²SCAN": 6.46}, "longest_move_of_an_atom_Å": {"HSE06": 0.65, "DD-r²SCAN": 0.67, "HISS": 0.67, "r²SCAN": 0.64}, "part_of_each_relaxation_energy_from_ions_beyond_the_cell_eV": 0.33, "states": [{"charge": 2, "net_spin_μB": 0, "structure_in_HSE06": "One C lies 0.97 Å from a 4-fold site of Si, with 2 O at 1.25 to 1.27 Å and 1 Ge at 2.01 Å. One Ge lies 0.77 Å from a 2-fold site of O, with 2 O at 1.72 to 2.19 Å, 1 C at 2.01 Å and 1 Si at 2.46 Å. Those two atoms are 2.01 Å apart.", "relaxation_energy_eV": {"HSE06": 1.5, "DD-r²SCAN": 1.59, "HISS": 1.6, "r²SCAN": 1.42}, "phonon_energy_meV": {"HSE06": 19, "DD-r²SCAN": 19, "HISS": 20, "r²SCAN": 19}, "Huang_Rhys_factor": {"HSE06": 63.0, "DD-r²SCAN": 67.0, "HISS": 67.0, "r²SCAN": 60.0}}, {"charge": 1, "net_spin_μB": 1, "structure_in_HSE06": "One C lies 0.80 Å from a 4-fold site of Si, with 2 O at 1.28 Å and 1 Ge at 2.02 Å. One Ge lies 0.95 Å from a 2-fold site of O, with 1 O at 1.79 Å, 1 C at 2.02 Å and 1 Si at 2.41 Å. Those two atoms are 2.02 Å apart.", "relaxation_energy_eV": {"HSE06": 2.09, "DD-r²SCAN": 2.48, "HISS": 2.36, "r²SCAN": 1.95}, "phonon_energy_meV": {"HSE06": 18, "DD-r²SCAN": 18, "HISS": 18, "r²SCAN": 18}, "Huang_Rhys_factor": {"HSE06": 100.0, "DD-r²SCAN": 130.0, "HISS": 120.0, "r²SCAN": 93.0}}], "electron_capture": {"reaction": "C_O–Ge_Si(+2) + e⁻ → C_O–Ge_Si(+1)", "centre": "attractive", "energy_released_eV": {"HSE06": 5.08, "DD-r²SCAN": 6.34, "HISS": 5.59, "r²SCAN": 4.79}, "barrier_rests_on_an_extended_curve_in": "HSE06, DD-r²SCAN, HISS and r²SCAN", "barrier_on_the_curves_eV": {"DD-r²SCAN": "over 2.5"}, "Marcus's_barrier_eV": {"HSE06": 1.51, "DD-r²SCAN": 2.28, "HISS": 1.64, "r²SCAN": 1.44}, "emitted_light_eV": {"HSE06": 3.0, "DD-r²SCAN": 3.86, "HISS": 3.23, "r²SCAN": 2.85}, "its_width_at_0_K_eV": {"HSE06": 0.59, "r²SCAN": 0.58}, "absorbed_light_that_frees_the_carrier_eV": {"HSE06": 6.59, "DD-r²SCAN": 7.93, "HISS": 7.19, "r²SCAN": 6.21}, "doubts_on_the_cross_section": "An attractive centre often captures much faster through its hydrogen-like states.", "direct_multiphonon_cross_section_at_300_K_cm²": {"HSE06": "under 1e-24", "DD-r²SCAN": "under 1e-24", "HISS": "under 1e-24", "r²SCAN": "under 1e-24"}, "in_HSE06": {"coupling_eV_per_u½Å": 0.012, "coupling_taken_at": "C_O–Ge_Si(+1)", "Sommerfeld_factor_at_300_K": 51.0}}, "hole_capture": {"reaction": "C_O–Ge_Si(+1) + h⁺ → C_O–Ge_Si(+2)", "centre": "repulsive", "energy_released_eV": {"HSE06": 2.74, "DD-r²SCAN": 4.24, "HISS": 3.38, "r²SCAN": 1.81}, "barrier_on_the_curves_eV": {"DD-r²SCAN": "not found, as the level stops moving", "r²SCAN": 0.05}, "Marcus's_barrier_eV": {"HSE06": 0.12, "DD-r²SCAN": 0.6, "HISS": 0.25, "r²SCAN": 0.0}, "emitted_light_eV": {"HSE06": 1.23, "DD-r²SCAN": 2.65, "HISS": 1.78, "r²SCAN": 0.4}, "its_width_at_0_K_eV": {"HSE06": 0.53, "DD-r²SCAN": 0.53, "HISS": 0.53}, "absorbed_light_that_frees_the_carrier_eV": {"HSE06": 4.82, "DD-r²SCAN": 6.72, "HISS": 5.75, "r²SCAN": 3.76}, "doubts_on_the_cross_section": "In r²SCAN the curves cross close to the minimum at which the coupling was taken, where a coupling that is linear in the move vanishes, so the cross-section may be off tenfold or more, mostly by being too small. A point charge overstates the repulsion of so heavy or weakly screened a carrier.", "direct_multiphonon_cross_section_at_300_K_cm²": {"HSE06": "under 1e-24", "HISS": "under 1e-24", "r²SCAN": "under 1e-24"}, "in_HSE06": {"coupling_eV_per_u½Å": 0.01, "coupling_taken_at": "C_O–Ge_Si(+1)", "Sommerfeld_factor_at_300_K": 4.2e-10}}, "agreement_between_methods": {"the_level_lies": {"in the gap's lower half": "HSE06, DD-r²SCAN, HISS and r²SCAN"}, "the_lower_barrier_on_the_curves_is": {"the hole's": "HSE06, HISS and r²SCAN"}, "the_electron's_capture_is": {"inverted": "HSE06, DD-r²SCAN, HISS and r²SCAN"}, "the_hole's_capture_is": {"inverted": "HSE06, DD-r²SCAN, HISS and r²SCAN"}, "range_of_λ_among_the_hybrids_as_percent_of_its_mean": 12}, "atoms_in_HSE06": {"orbital_that_takes_the_carrier": "By Löwdin's projections at x = 0.5 and one k-point, which can make like atoms differ, it has 62% on Ge1 (mostly p), 8% on O3 (mostly p), 8% on Si1 (mostly p) and 6% on O4 (mostly p), and 0% on the half of the atoms that is furthest from the defect.", "bonds_and_near_distances_that_change_most_Å_from_+2_to_+1": ["O4–Ge1 2.189 → 2.961", "Si3–O4 1.771 → 1.642", "Si2–O4 1.676 → 1.600", "O3–Ge1 1.718 → 1.790", "Si1–Ge1 2.463 → 2.413", "O5–Si4 1.657 → 1.620"], "columns": "atom | place at x = 0, in Å from the defect's middle | move to x = 1, in Å | moments at x = 0 and 1, in μB | Bader charges likewise", "nearest_atoms": ["C1 | -0.96 -0.03 -0.28 | 0.18 0.07 0.07 | 0.00 0.03 | 1.38 1.33", "Ge1 | 0.96 0.03 0.28 | 0.25 0.02 -0.17 | 0.00 0.55 | 1.25 0.92", "O1 | -1.44 -0.81 -1.14 | 0.08 0.08 0.10 | 0.00 0.02 | -1.38 -1.40", "O2 | -1.70 0.90 0.17 | 0.20 0.06 0.14 | 0.00 0.01 | -1.38 -1.40", "O3 | 1.40 0.71 -1.24 | -0.02 -0.25 -0.38 | 0.00 0.08 | -1.44 -1.47", "O4 | 0.39 1.72 1.56 | -0.02 0.56 0.32 | 0.00 0.04 | -1.60 -1.68", "Si1 | 1.62 -2.02 1.47 | -0.03 0.00 -0.19 | 0.00 0.12 | 3.16 2.86", "Si3 | 1.40 1.86 3.00 | 0.01 0.13 0.11 | 0.00 0.01 | 3.33 3.35", "O5 | 1.34 3.22 3.85 | 0.09 -0.02 0.32 | 0.00 0.00 | -1.66 -1.67", "Si4 | 2.28 4.24 4.76 | 0.09 0.04 0.16 | 0.00 0.00 | 3.35 3.35"]}, "curves_in_HSE06": {"columns": "x | Q in u½Å | the cell's energy in eV above its own minimum, of C_O–Ge_Si(+2) | of C_O–Ge_Si(+1). Brackets mark a point that the curve leaves out, as one charge's electrons are changing their state there or before it, and a dash one that wasn't obtained.", "points": ["-0.77 | -5.18 | 2.695 | –", "-0.63 | -4.23 | 1.479 | –", "-0.47 | -3.14 | 0.664 | –", "-0.29 | -1.97 | 0.216 | (2.464)", "0.00 | 0.00 | 0.000 | 1.753", "0.17 | 1.12 | 0.049 | 1.241", "0.33 | 2.25 | 0.177 | 0.786", "0.50 | 3.37 | 0.362 | 0.436", "0.67 | 4.50 | 0.593 | 0.191", "0.83 | 5.62 | 0.863 | 0.047", "1.00 | 6.75 | 1.172 | 0.000", "1.29 | 8.67 | 1.800 | 0.141", "1.59 | 10.71 | 2.643 | 0.613", "2.16 | 14.59 | 5.058 | 2.628"]}, "host_crystal": {"primitive_cell_Å": ["4.9192 0.0000 0.0000", "-2.4596 4.2602 0.0000", "0.0000 0.0000 5.4160"], "supercell_matrix": [[-2, 1, 0], [-2, -3, 0], [2, 1, 2]], "nearest_image_Å": 13, "means_over_directions_in_r²SCAN": {"optical_permittivity": 2.4, "static_permittivity": 4.5, "mean_longitudinal_optical_phonon_meV": 124}, "masses_of_one_band_and_valley_in_HSE06": {"electron": {"density_of_states": 0.49, "harmonic_mean": 0.49}, "hole": {"density_of_states": 4.2, "harmonic_mean": 3.0}}}, "notes_on_the_results": {"notes_with_values_in_HSE06_unless_they_name_another_method": ["C_O–Ge_Si(+1) is never the lowest charge (a negative U), by at least 0.10 eV: +2 and 0 are equal at 2.64 eV from the valence band's edge.", "In HSE06, DD-r²SCAN, HISS and r²SCAN an atom moves by over 0.6 Å, so one straight vibration describes the change only roughly.", "In DD-r²SCAN the level stops moving along the line before it reaches the valence band. An excited state, which an extended curve may follow, or other motions could still take it there, so this doesn't show that holes are captured slowly.", "In DD-r²SCAN and HISS the carrier changes its orbital on the defect between the minima. The curves keep to one orbital, so barriers beyond that change are less sure.", "A level that involves a strongly relaxed state can depend on the cell. "]}, "run_times": ["HSE06 relaxation and search for lower electronic states in our DFT code, 3 runs (144 atoms): 20 to 25 s each on one H100.", "HSE06 in our DFT code: both charges' relaxations, the points of both curves, and the searches for lower electronic states (144 atoms): 133 s on one H100.", "HSE06 relaxation of the perfect supercell, and band edges in the primitive cell, in our DFT code (144 atoms): 15 s on one H200.", "HSE06 electron–phonon couplings with the band edges in our DFT code (144 atoms): 101 s on one H100.", "DD-r²SCAN in our DFT code: both charges' relaxations, the points of both curves, and the searches for lower electronic states (144 atoms): 236 s on one H100.", "DD-r²SCAN relaxation of the perfect supercell, and band edges in the primitive cell, in our DFT code (144 atoms): 14 s on one H200.", "HISS in our DFT code: both charges' relaxations, the points of both curves, and the searches for lower electronic states (144 atoms): 203 s on one H100.", "HISS relaxation of the perfect supercell, and band edges in the primitive cell, in our DFT code (144 atoms): 24 s on one H200.", "r²SCAN in our DFT code: both charges' relaxations, the points of both curves, and the searches for lower electronic states (144 atoms): 470 s on 32 vCPUs (Intel Xeon 6975P-C).", "r²SCAN relaxation of the perfect supercell, and band edges in the primitive cell, in our DFT code (144 atoms): 10 s on 32 vCPUs (AMD EPYC)."]}